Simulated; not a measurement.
{"step": "CH3NH2* → CH3* + NH2*", "face": "TiN(100)", "about": "Part of a network of reactions for the thermal atomic layer deposition of TiN on itself. The slab was cut from the crystal at rev-vdW-DF2's lattice (a = 4.230 Å), and is 6.4 Å thick, with its lowest 50% of atoms held and N and Ti outermost. In rev-vdW-DF2 it had the lowest surface energy of 6 endings with the film's own formula, of 6 low-index faces that aren't polar, each in its smallest cell. In rev-vdW-DF2's tests of this slab with Cl, CO and an adatom, a finer k-mesh than the energies' moved an energy of adsorption by up to 0.03 eV (1.4%), a wider cell (where the site was the same) by 0.010 eV (0.5%), and more held layers by 0.12 eV (6.2%), where the percentages are of those energies' mean size. Its low work function can bring the program's warning of density in the vacuum, but 7.5 Å more vacuum moved the energies of NH₃, NH₂ and Br by under 0.001 eV (0.1% of their binding). Vibrations are taken on a rigid slab, so by the reduced mass the stretch of a bond to one of its N, other than H's, can be a quarter or more too low.", "method": "Plane-wave PAW DFT in our DFT code. rev-vdW-DF2 made the structures and vibrations, from starts that learned potentials proposed, and r²SCAN+rVV10, optB88-vdW and RPBE are single points on those structures. optB88-vdW is close kin to rev-vdW-DF2, so their agreement shows little, and RPBE has no dispersion, so it binds large fragments too weakly. A star marks what is adsorbed. Each fragment is alone in its cell on a clean face, where a film that grows is crowded and rough. Energies are electronic, with no zero-point energy unless they say so. The slab is Ti48N48, with its lowest 48 atoms held, in a cell of 1.07 nm² by 22.5 Å, with a dipole correction. Its k-mesh is 2×2 shifted for structures and 3×3 for energies, which are extrapolated from a Gaussian smearing of 0.2 eV. Each energy had a search for lower electronic states. rev-vdW-DF2's also tested for a magnet, and the other methods have spin only where it found one. Wavenumbers are with the slab held still, so by the reduced mass the stretch of a bond to one of its atoms is too low, by up to about half where that atom is much the lighter. Reactants and products are each at their lowest found, and apart, from runs that aren't among those timed here. Free molecules and solids were relaxed in rev-vdW-DF2 too, in cells and meshes of their own, and each method has one cutoff for them and the slab. Atoms count as bonded within 1.22 times the sum of their covalent radii plus 0.1 Å, and hollows of different stacking aren't told apart.", "search": "The learned potential PET-MAD began 18 scans and 40 guesses with the bonds half made, and refined the lowest, which it also tried at 24 other places. Another learned potential climbed from 32 copies of the lowest tops. DFT tried 3 of the lowest paths, and a lower one may exist. Moves between sites and conformers are taken to be faster than the step. One calculator jumped between all these structures, which is the likely cause of any warning on its trajectory's energy.", "known_errors": ["Against 15 barriers of small molecules on Ru, Rh, Ir and NiAl, derived from measurements (three are those of functionals that match molecular beams, one of them RPBE), the mean absolute error was 0.41 eV (46% of the mean size) in rev-vdW-DF2, 0.50 (55%) in r²SCAN+rVV10, 0.35 (39%) in optB88-vdW and 0.16 (18%) in RPBE. On average rev-vdW-DF2 put the 7 from the gas 0.56 eV (77%) too low, the 5 splittings on the surface 0.29 eV (31%) too low and the 3 recombinations 0.28 eV (22%) too high. In rev-vdW-DF2, 29 differences between them of over 0.2 eV (0.87 on average) were 58% off, and 86% had the right sign. So rev-vdW-DF2 missed our pass mark (0.2 eV and 25%, with differences under 50% off and 85% right in sign). RPBE met it. Trends between faces are barely tested. No measured case had a halogen, a precursor or a large ligand, or was on Mo or a silicide.", "A random 162 steps were searched again on PET-MAD alone, about three times as hard and from another seed. In rev-vdW-DF2 its top was over 0.1 eV lower (about 14% of a typical barrier) in 24, and that much higher in 11. Only 10 of the lower ones were converged saddles that lead to the products, and those were at most 0.5 eV lower.", "As a test of the program alone, VASP made r²SCAN+rVV10 single points on the same structures for 1099 steps of smaller fragments without spin. Its barriers differed from our DFT code's by a mean 0.004 eV (0.6% of their mean size), and by at most 0.03."], "outcome": "The top is a saddle that was converged on DFT's forces, with a negative curvature along its mode. DFT relaxations from its two sides gave the structures before and after it. Those could stop at 0.05 eV/Å, so either may be a shelf and no true minimum.", "top_above_the_reactants_eV": {"rev-vdW-DF2": 2.05, "r²SCAN+rVV10": 1.99, "optB88-vdW": 1.98, "RPBE": 2.08, "range": "0.10 eV, 5% of their mean size (0.07 eV without RPBE)"}, "top_above_the_free_molecule_eV": {"rev-vdW-DF2": 1.03, "r²SCAN+rVV10": 0.87, "optB88-vdW": 0.9, "RPBE": 1.72, "range": "0.85 eV, 75% of their mean size (0.16 eV without RPBE)", "signs": "agree"}, "reaction_energy_eV": {"rev-vdW-DF2": 0.29, "r²SCAN+rVV10": -0.01, "optB88-vdW": 0.15, "RPBE": 0.1, "range": "0.30 eV, 218% of their mean size (0.30 eV without RPBE)", "signs": "too near zero to tell"}, "rates": {"about": "By transition-state theory, at kT/h over the highest in free energy of the top and the two sides, with no tunnelling, diffusion or count of equivalent paths. Where two fragments meet, a constant is per site, and is to be multiplied by both coverages. The adsorbate's atoms vibrate harmonically on a rigid slab, with imaginary modes and those under 50 cm⁻¹ raised to that, which understates the entropy of what is loosely bound.", "°C": [200, 300, 400], "forward": {"rev-vdW-DF2_zero_point_change_to_the_top_eV": -0.2, "rev-vdW-DF2_prefactor_over_the_top_at_300_°C_per_s": "1.5e+13", "log10_rate_constant_per_s": {"rev-vdW-DF2": [-6.6, -3.0, -0.5], "r²SCAN+rVV10": [-5.9, -2.5, -0.1], "optB88-vdW": [-5.8, -2.4, 0.0], "RPBE": [-7.0, -3.4, -0.8], "range": [1.2, 1.0, 0.8], "range_without_RPBE": [0.8, 0.6, 0.5]}}, "backward": {"rev-vdW-DF2_zero_point_change_to_the_top_eV": 0.03, "rev-vdW-DF2_prefactor_over_the_top_at_300_°C_per_s": "1.8e+12", "log10_rate_constant_per_s": {"rev-vdW-DF2": [-6.7, -3.4, -1.1], "r²SCAN+rVV10": [-9.3, -5.6, -2.9], "optB88-vdW": [-7.5, -4.1, -1.7], "RPBE": [-9.1, -5.4, -2.8], "range": [2.6, 2.2, 1.8], "range_without_RPBE": [2.6, 2.2, 1.8]}}, "from_the_gas": {"about": "Of an ideal gas that is trapped at every collision, and then either leaves or takes this step, on 15 sites a nm².", "collisions_per_site_and_s_at_10_Pa": [14000.0, 13000.0, 12000.0], "log10_chance_per_collision": {"rev-vdW-DF2": [-13.3, -11.4, -10.0], "r²SCAN+rVV10": [-11.6, -10.0, -8.8], "optB88-vdW": [-11.9, -10.2, -9.0], "RPBE": [-20.7, -17.5, -15.2], "range": [9.1, 7.5, 6.4], "range_without_RPBE": [1.7, 1.4, 1.2]}}}, "in_rev-vdW-DF2": {"apart": {"CH3NH2*": "N to 1 Ti", "CH3*": "C to 1 Ti", "NH2*": "N to 1 Ti"}, "along_the_path": {"before": {"eV_against_the_top_on_the_structures_mesh": -2.07, "parting_C1–N5_Å": 1.47, "bonded": "N to 1 Ti"}, "top": {"eV_against_the_top_on_the_structures_mesh": 0.0, "parting_C1–N5_Å": 2.15, "bonded": "C to 1 Ti; H to 1 Ti; N to 1 Ti"}, "after": {"eV_against_the_top_on_the_structures_mesh": -1.72, "parting_C1–N5_Å": 3.3, "bonded": "C to 1 Ti; N to 1 Ti"}}, "at_the_top": {"bonds_to_the_slab_Å": {"C1–Ti(s)": [2.61], "H2–Ti(s)": [2.1], "N5–Ti(s)": [2.09]}, "own_bonds_Å": {"C1–H2": 1.12, "C1–H3": 1.09, "C1–H4": 1.09, "N5–H6": 1.02, "N5–H7": 1.02}, "bader_charge_e": -0.49, "bader_charges_e": {"C1": -0.11, "H2": -0.05, "H3": 0.0, "H4": 0.0, "N5": -0.98, "H6": 0.33, "H7": 0.33}, "work_function_eV": {"clean": 3.17, "with_it": 3.11}, "d_band_centre_of_the_bonded_atoms_when_clean_eV": 0.79, "moment_of_the_cell_μB": 0.54, "largest_move_of_a_slab_atom_Å": 0.17, "wavenumbers_cm-1": "459i 58 135 143 160 170 380 453 607 666 697 736 1081 1326 1403 1487 2716 3027 3109 3354 3453", "structure_Å": "C1 0.00 0.00 2.51; H2 0.81 -0.55 1.97; H3 -0.55 -0.72 3.13; H4 0.46 0.80 3.09; N5 -1.76 1.16 2.07; H6 -2.39 0.58 2.64; H7 -1.48 1.96 2.64; Ti(s) 0.35 -0.26 -0.06; Ti(s) -2.12 1.39 0.02"}}, "notes": ["No barrier was sought between the gas and its adsorbed state."], "run_times": ["a search for a fragment's poses with the learned potential PET-MAD (103 atoms): 303 s on 16 vCPUs (Intel Xeon).", "a search for a step's saddles with the learned potential PET-MAD (103 atoms): 1,012 s on 16 vCPUs (AMD EPYC).", "rev-vdW-DF2 search for a saddle and its ends in our DFT code, with the learned potential PET-MAD choosing the steps, 2 runs (103 atoms): 991 to 1,060 s each on 16 vCPUs (Intel Xeon).", "rev-vdW-DF2 relaxation of a slab in our DFT code (96 atoms): 72 s on 16 vCPUs (Intel Xeon).", "rev-vdW-DF2 single point on a slab in our DFT code, with a search for lower electronic states, 3 runs (96 to 103 atoms): 50 to 498 s each on 16 vCPUs (AMD EPYC, Intel Xeon).", "r²SCAN+rVV10 single point on a slab in our DFT code, with a search for lower electronic states (96 atoms): 131 s on 16 vCPUs (AMD EPYC).", "optB88-vdW single point on a slab in our DFT code, with a search for lower electronic states (96 atoms): 105 s on 16 vCPUs (Intel Xeon).", "RPBE single point on a slab in our DFT code, with a search for lower electronic states (96 atoms): 47 s on 16 vCPUs (Intel Xeon).", "searches for saddles and their ends with a learned potential, and not DFT (103 atoms): 31 s on one shared H100.", "r²SCAN+rVV10 single point on a slab in our DFT code, with a search for lower electronic states (103 atoms): 383 s on 32 vCPUs (Intel Xeon).", "optB88-vdW single point on a slab in our DFT code, with a search for lower electronic states (103 atoms): 206 s on 32 vCPUs (AMD EPYC).", "RPBE single point on a slab in our DFT code, with a search for lower electronic states (103 atoms): 379 s on 32 vCPUs (Intel Xeon).", "rev-vdW-DF2 force constants of an adsorbate by finite differences in our DFT code, 2 runs (103 atoms): 261 to 426 s each on 16 vCPUs (AMD EPYC)."]}